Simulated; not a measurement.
{"formula": "C18H34B2FeN2", "space_group": "P-1", "property": "relaxed structure and formation energy", "method": {"name": "r²SCAN+rVV10", "program": "dft", "known_error": "On molecular and organic crystals with hydrogen in our tests, none with a Hubbard U, it put 14 formation energies 0.1 eV per atom below their measured enthalpies, and made volumes 5% too small, on average. Its competing phases and elements may have used any of our builds. Put on one zero, their energies agreed within 0.13 meV per atom in nine of ten, but about one magnetic run in fifty ended in another state."}, "notes": ["The hull is built from a list of measured and predicted phases of these elements, in the same method. Most of those were relaxed by a learned potential and then loosely by DFT, which in a few left the potential's cell as it was.", "In our tests the cohesive energies of 22 transition metals missed by 0.4 eV per atom on average, and a compound carries its elements' errors in proportion.", "The formation energy leaves out zero-point energy, which matters with so much hydrogen.", "The cohesive energy is relative to free atoms, and not to free molecules.", "An organic compound can lie far above the hull and still keep, since its bonds change only over high barriers.", "The groups are judged by their atoms' distances, and leave out bonds to metals.", "A label such as H1 counts that element's sites, in the structure's order.", "Our list of phases has no other structure of this formula, so none was compared.", "In a crystal of molecules, the gap in r²SCAN+rVV10 was typically 35 to 45% narrower than by G₀W₀ in our tests."], "values": {"formation_energy_eV_per_atom": -0.102, "energy_above_hull_meV_per_atom": 188, "cohesive_energy_eV_per_atom": 4.41, "band_gap_eV": 3.1, "gap_is_direct": true, "least_direct_gap_eV": 3.1, "density_g_per_cm3": 1.29, "volume_Å3_per_atom": 8.06, "magnetic_order": "none", "covalent_groups_of_non_metals_per_formula_unit": {"C9H17BN": 2}, "dimensions_of_bonding": 0, "is_polar": false, "nearest_neighbours_Å": {"H–C": 1.08, "H–B": 1.22, "C–C": 1.43, "N–C": 1.48, "Fe–C": 2.03}, "neighbours": {"N": "3 C (2 at 1.48 and 1 at 1.50 Å) and 1 B at 1.65 Å", "H1, H2, H3, H4, H6, H7, H8, H9, H10, H11, H13, H14, H15, H16 and H17": "1 C at 1.08 to 1.09 Å", "H5 and H12": "1 B at 1.22 Å", "Fe": "10 C (8 at 2.03 and 2 at 2.05 Å)", "B": "2 H at 1.22 Å (112° apart), 1 C at 1.59 Å and 1 N at 1.65 Å (C–B–N 111°)", "C1 and C7": "3 H at 1.09 Å and 1 N at 1.48 Å", "C2, C4, C5 and C6": "1 H at 1.08 Å, 2 C at 1.43 to 1.44 Å (C–C–C 107 to 110°) and 1 Fe at 2.03 Å", "C3": "2 C at 1.44 Å (105° apart), 1 B at 1.59 Å and 1 Fe at 2.05 Å", "C8": "2 H at 1.09 Å (107° apart), 1 N at 1.50 Å and 1 C at 1.51 Å (N–C–C 116°)", "C9": "3 H at 1.09 Å and 1 C at 1.51 Å"}, "lowest_mixture_of_other_formulas": [{"formula": "CH4", "space_group": "I-43m", "share_of_atoms": 0.746, "formation_energy_eV_per_atom": -0.258, "structure_is_from": "the Materials Project"}, {"formula": "C", "share_of_atoms": 0.167}, {"formula": "BN", "space_group": "P6_3/mmc", "share_of_atoms": 0.07, "formation_energy_eV_per_atom": -1.409, "structure_is_from": "the Materials Project"}, {"formula": "Fe", "share_of_atoms": 0.018}], "energy_above_that_mixture_meV_per_atom": 188}, "structure": {"cell": {"a": 5.746, "b": 9.312, "c": 9.466, "alpha": 112.3, "beta": 98.38, "gamma": 93.77}, "sites": [["N", "2i", 0.2078, 0.2759, 0.5347], ["H", "2i", 0.0433, 0.7175, 0.3188], ["H", "2i", 0.0272, 0.301, 1.0068], ["H", "2i", 0.0912, 0.606, 0.4354], ["H", "2i", 0.1533, 0.8135, 0.5229], ["H", "2i", 0.117, 0.3567, 0.3356], ["H", "2i", 0.2009, 0.0358, 0.4792], ["H", "2i", 0.2401, 0.4839, 0.8538], ["H", "2i", 0.2821, 0.5176, 0.6064], ["H", "2i", 0.3154, 0.8616, 0.8054], ["H", "2i", 0.3293, 0.9181, 0.1919], ["H", "2i", 0.2859, 0.1527, 0.6816], ["H", "2i", 0.413, 0.2516, 0.3398], ["H", "2i", 0.4266, 0.162, 1.0045], ["H", "2i", 0.4911, 0.3822, 0.8402], ["H", "2i", 0.487, 0.1458, 0.5521], ["H", "2i", 0.5208, 0.5797, 0.8636], ["H", "2i", 0.4686, 0.5824, 0.4074], ["Fe", "1a", 0, 0, 0], ["B", "2i", 0.2043, 0.2463, 0.3507], ["C", "2i", 0.0364, 0.7146, 0.4324], ["C", "2i", 0.0432, 0.1816, 0.934], ["C", "2i", 0.055, 0.082, 0.2379], ["C", "2i", 0.1447, 0.9349, 0.1711], ["C", "2i", 0.1938, 0.9482, 0.8285], ["C", "2i", 0.2543, 0.1084, 0.9337], ["C", "2i", 0.3019, 0.1442, 0.5655], ["C", "2i", 0.3635, 0.4266, 0.6339], ["C", "2i", 0.404, 0.4686, 0.8074]], "relaxed_in": "r²SCAN+rVV10", "before_relaxation": {"source": "a measured one from the Crystallography Open Database", "space_group": "P-1", "cell": {"a": 5.944, "b": 9.561, "c": 9.609, "alpha": 113.82, "beta": 97.85, "gamma": 92.99}, "sites": [["N", "2i", 0.2103, 0.2781, 0.537], ["H", "2i", 0.022, 0.6973, 0.3211], ["H", "2i", 0.031, 0.2819, 0.9954], ["H", "2i", 0.0923, 0.6329, 0.449], ["H", "2i", 0.1178, 0.8145, 0.4962], ["H", "2i", 0.1218, 0.3407, 0.3321], ["H", "2i", 0.2201, 0.0529, 0.4982], ["H", "2i", 0.2416, 0.4877, 0.8409], ["H", "2i", 0.282, 0.5106, 0.6108], ["H", "2i", 0.2856, 0.8683, 0.7979], ["H", "2i", 0.2917, 0.9187, 0.1912], ["H", "2i", 0.3156, 0.1692, 0.6737], ["H", "2i", 0.376, 0.2496, 0.3278], ["H", "2i", 0.3928, 0.147, 0.9848], ["H", "2i", 0.4652, 0.4003, 0.8314], ["H", "2i", 0.4686, 0.1478, 0.5434], ["H", "2i", 0.4861, 0.5772, 0.8583], ["H", "2i", 0.4941, 0.5758, 0.3985], ["Fe", "1a", 0, 0, 0], ["B", "2i", 0.2009, 0.2477, 0.3526], ["C", "2i", 0.0253, 0.7161, 0.4295], ["C", "2i", 0.0428, 0.1767, 0.9344], ["C", "2i", 0.0555, 0.0834, 0.2378], ["C", "2i", 0.1382, 0.9375, 0.17], ["C", "2i", 0.1826, 0.944, 0.8235], ["C", "2i", 0.2443, 0.1009, 0.9286], ["C", "2i", 0.3124, 0.1512, 0.5655], ["C", "2i", 0.3541, 0.4295, 0.6337], ["C", "2i", 0.39, 0.4779, 0.8062]]}}, "measured": ["Measured at 173 K: a = 5.944 Å, b = 9.561 Å, c = 9.609 Å, α = 113.82°, β = 97.85° and γ = 92.99° (Journal of the American Chemical Society, 2009; COD 4105317). The relaxed volume is 6.5% smaller. In the measured cell, the relaxed fractional coordinates put every atom but H within 0.13 Å of its measured place, and every H within 0.32 Å. A measured place of H is often rough, above all where it was found with X-rays, which hardly see H and put it too near the atom that it is bonded to."], "notes_on_the_results": {"notes": ["DFT reaches this structure both by itself and after a learned potential has taken the relaxation's first steps. No distortion of lower symmetry was looked for, except any that an order of spins or orbitals brings, so the crystal may be unstable against one.", "Its volume ends 6% smaller than in the measured structure from which it began. The calculation leaves out thermal and zero-point expansion.", "The strongest bonds, judged by their lengths, form separate FeB₂C₁₈N₂H₃₄ groups, and the shortest contact between those is H–H at 2.17 Å. Between atoms other than H it is C–C at 3.46 Å.", "The formation energy is relative to N₂ molecules, H₂ molecules, ferromagnetic bcc Fe, α-rhombohedral B and graphite.", "No moments survive from a start with parallel spins.", "The band gap is direct, at the zone-boundary point k = (0, 0, 0.5). Here k is in the reciprocal axes of the conventional cell."]}, "run_times": {"relaxation_and_ground_state": ["The learned potential PET-OMat, first guess at the structure, which DFT may not use (57 atoms): 34 s on 4 vCPUs (AMD EPYC).", "r²SCAN+rVV10 single point, 2 runs (57 atoms, 24 k-points, spin-polarised): 8 to 24 s each on 16 vCPUs.", "r²SCAN+rVV10 relaxation, 5 runs (57 atoms): from 15 s (16 k-points, 5 steps) to 30 s (24 k-points, 12 steps) on 16 vCPUs, summing to 92 s.", "r²SCAN+rVV10 single point with band energies, 2 runs (57 atoms, 30 k-points): 14 s (bands at 7 k-points) and 24 s (bands at 68 k-points) on 16 vCPUs (Intel Xeon).", "Together these used 45 vCPU-minutes."]}}